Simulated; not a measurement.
{"formula": "C13H10ClNO3S", "space_group": "P-1", "property": "relaxed structure and formation energy", "method": {"name": "r²SCAN+rVV10", "program": "dft", "known_error": "On molecular and organic crystals with hydrogen in our tests, none with a Hubbard U, it put 14 formation energies 0.1 eV per atom below their measured enthalpies, and made volumes 5% too small, on average. Its competing phases and elements may have used any of our builds. Put on one zero, their energies agreed within 0.13 meV per atom in nine of ten, but about one magnetic run in fifty ended in another state."}, "notes": ["The hull is built from a list of measured and predicted phases of these elements, in the same method. Most of those were relaxed by a learned potential and then loosely by DFT, which in a few left the potential's cell as it was.", "The formation energy leaves out zero-point energy, which matters with so much hydrogen, and in our tests those of compounds rich in N–H bonds lay 0.06 to 0.19 eV per atom below their measured enthalpies.", "The cohesive energy is relative to free atoms, and not to free molecules.", "An organic compound can lie far above the hull and still keep, since its bonds change only over high barriers.", "The groups are judged by their atoms' distances, and leave out bonds to metals.", "A label such as C1 counts that element's sites, in the structure's order.", "The formation energy is relative to graphite, H₂ molecules, O₂ molecules, N₂ molecules, orthorhombic S₈ and Cl₂ molecules.", "Our list of phases has no other structure of this formula, so none was compared.", "In a crystal of molecules, the gap in r²SCAN+rVV10 was typically 35 to 45% narrower than by G₀W₀ in our tests."], "structure": {"cell": {"a": 5.275, "b": 10.429, "c": 10.81, "alpha": 86.86, "beta": 83.05, "gamma": 80.89}, "sites": [["C", "2i", 0.0122, 0.3959, 0.2607], ["C", "2i", 0.0623, 0.7406, 0.5571], ["C", "2i", 0.1204, 0.6969, 0.6757], ["C", "2i", 0.1281, 0.3057, 0.4983], ["C", "2i", 0.2018, 0.4451, 0.3154], ["C", "2i", 0.235, 0.0444, 0.1558], ["C", "2i", 0.2585, 0.3982, 0.4341], ["C", "2i", 0.2556, 0.9263, 0.0993], ["C", "2i", 0.3517, 0.5454, 0.256], ["C", "2i", 0.3494, 0.1501, 0.807], ["C", "2i", 0.3731, 0.0319, 0.7502], ["C", "2i", 0.4189, 0.0647, 0.2318], ["C", "2i", 0.463, 0.8301, 0.1192], ["H", "2i", 0.0386, 0.5718, 0.8312], ["H", "2i", 0.0753, 0.1208, 0.1411], ["H", "2i", 0.1147, 0.9081, 0.04], ["H", "2i", 0.1508, 0.5688, 0.0958], ["H", "2i", 0.1744, 0.2706, 0.5901], ["H", "2i", 0.2683, 0.7337, 0.7183], ["H", "2i", 0.19, 0.227, 0.7943], ["H", "2i", 0.2303, 0.0157, 0.6909], ["H", "2i", 0.4049, 0.4348, 0.4776], ["H", "2i", 0.399, 0.1566, 0.2769], ["O", "2i", 0.2494, 0.3828, 0.9565], ["O", "2i", 0.3654, 0.7008, 0.9342], ["O", "2i", 0.4811, 0.4148, 0.6948], ["N", "2i", 0.2953, 0.5944, 0.1387], ["S", "2i", 0.4872, 0.6811, 0.0472], ["Cl", "2i", 0.23, 0.8543, 0.4756]], "relaxed_in": "r²SCAN+rVV10", "before_relaxation": {"source": "a measured one from the Crystallography Open Database", "space_group": "P-1", "cell": {"a": 5.418, "b": 10.717, "c": 10.98, "alpha": 86.67, "beta": 83.9, "gamma": 81.82}, "sites": [["C", "2i", 0.023, 0.3994, 0.2562], ["C", "2i", 0.0517, 0.7341, 0.5673], ["C", "2i", 0.1054, 0.6914, 0.6829], ["C", "2i", 0.1318, 0.3116, 0.4889], ["C", "2i", 0.206, 0.448, 0.3119], ["C", "2i", 0.2448, 0.0338, 0.1574], ["C", "2i", 0.2575, 0.4026, 0.428], ["C", "2i", 0.26, 0.9197, 0.102], ["C", "2i", 0.3538, 0.5465, 0.254], ["C", "2i", 0.362, 0.1542, 0.8027], ["C", "2i", 0.3821, 0.0403, 0.748], ["C", "2i", 0.4221, 0.0531, 0.2326], ["C", "2i", 0.4565, 0.8267, 0.1229], ["H", "2i", 0.0125, 0.5716, 0.8224], ["H", "2i", 0.114, 0.0976, 0.1438], ["H", "2i", 0.1399, 0.9061, 0.0515], ["H", "2i", 0.1635, 0.58, 0.1118], ["H", "2i", 0.1694, 0.281, 0.5668], ["H", "2i", 0.2279, 0.7236, 0.7201], ["H", "2i", 0.2292, 0.2171, 0.79], ["H", "2i", 0.2622, 0.0263, 0.6976], ["H", "2i", 0.3799, 0.4343, 0.4657], ["H", "2i", 0.4096, 0.1295, 0.2704], ["O", "2i", 0.2646, 0.3767, 0.9526], ["O", "2i", 0.3622, 0.7034, 0.9404], ["O", "2i", 0.4823, 0.4157, 0.6971], ["N", "2i", 0.2987, 0.5957, 0.1388], ["S", "2i", 0.4804, 0.683, 0.0508], ["Cl", "2i", 0.213, 0.848, 0.4892]]}}, "values": {"formation_energy_eV_per_atom": -0.201, "energy_above_hull_meV_per_atom": 277, "cohesive_energy_eV_per_atom": 5.07, "band_gap_eV": 3.4, "gap_is_direct": false, "least_direct_gap_eV": 3.48, "density_g_per_cm3": 1.69, "volume_Å3_per_atom": 10.04, "magnetic_order": "none", "covalent_groups_of_non_metals_per_formula_unit": {"C13H10ClNO3S": 1}, "dimensions_of_bonding": 0, "is_polar": false, "nearest_neighbours_Å": {"H–N": 1.02, "C–H": 1.08, "C–O": 1.22, "C–C": 1.38, "O–S": 1.44, "C–Cl": 1.73}, "neighbours": {"C1, C3, C4, C6, C7, C8, C10, C11 and C12": "1 H at 1.08 Å and 2 C at 1.38 to 1.40 Å (C–C–C 119 to 121°)", "C2": "2 C at 1.39 Å (121° apart) and 1 Cl at 1.73 Å", "C5": "3 C (2 at 1.40 and 1 at 1.48 Å)", "C9": "1 O at 1.22 Å, 1 N at 1.39 Å and 1 C at 1.48 Å", "C13": "2 C at 1.39 Å (122° apart) and 1 S at 1.76 Å", "H1, H2, H3, H5, H6, H7, H8, H9 and H10": "1 C at 1.08 Å", "H4": "1 N at 1.02 Å, facing 1 O at 2.23 Å (N–H···O 149°)", "O1 and O2": "1 S at 1.44 Å", "O3": "1 C at 1.22 Å", "N": "1 H at 1.02 Å, 1 C at 1.39 Å and 1 S at 1.66 Å (C–N–S 123°)", "S": "2 O at 1.44 Å (120° apart), 1 N at 1.66 Å and 1 C at 1.76 Å", "Cl": "1 C at 1.73 Å"}, "lowest_mixture_of_other_formulas": [{"formula": "C", "share_of_atoms": 0.448}, {"formula": "H2O", "space_group": "R-3", "share_of_atoms": 0.31, "formation_energy_eV_per_atom": -1.067, "structure_is_from": "the Materials Project"}, {"formula": "NH4Cl", "space_group": "P-43m", "share_of_atoms": 0.207, "formation_energy_eV_per_atom": -0.706, "structure_is_from": "the Materials Project"}, {"formula": "S", "share_of_atoms": 0.035}], "energy_above_that_mixture_meV_per_atom": 277}, "measured": ["Measured at an unlisted temperature: a = 5.418 Å, b = 10.717 Å, c = 10.980 Å, α = 86.67°, β = 83.90° and γ = 81.82° (Suchetan et al., Acta Crystallographica E, 2009; COD 2224375). The relaxed volume is 7.1% smaller. In the measured cell, the relaxed fractional coordinates put every atom but H within 0.19 Å of its measured place, and every H within 0.31 Å. A measured place of H is often rough, above all where it was found with X-rays, which hardly see H and put it too near the atom that it is bonded to."], "notes_on_the_results": {"notes": ["DFT reaches this structure both by itself and after a learned potential has taken the relaxation's first steps. No distortion of lower symmetry was looked for, except any that an order of spins or orbitals brings, so the crystal may be unstable against one.", "Its volume ends 7% smaller than in the measured structure from which it began. The calculation leaves out thermal and zero-point expansion.", "The strongest bonds, judged by their lengths, form separate C₁₃H₁₀O₃NSCl groups, and the shortest contact between those is H–H at 1.93 Å. Between atoms other than H it is C–O at 3.01 Å.", "No moments survive from a start with parallel spins.", "The band gap is indirect, from the zone-boundary point k = (0.5, 0.5, 0) to the zone-boundary point k = (0.5, 0, 0). The least direct gap lies at a point near k = (−0.46, 0.25, 0.22). Here k is in the reciprocal axes of the conventional cell."]}, "run_times": {"relaxation_and_ground_state": ["The learned potential PET-MAD, first guess at the structure, which DFT may not use (58 atoms): 53 s on 4 vCPUs (AMD EPYC).", "r²SCAN+rVV10 single point, 2 runs (58 atoms, spin-polarised): 33 s (20 k-points) and 34 s (16 k-points) on 16 vCPUs (Intel Xeon).", "r²SCAN+rVV10 relaxation, 5 runs (58 atoms): from 13 s (20 k-points, 2 steps) to 54 s (16 k-points, 15 steps) on 16 vCPUs, summing to 2.3 min.", "r²SCAN+rVV10 single point with band energies, 2 runs (58 atoms, 20 k-points): 35 s (bands at 29 k-points) and 46 s (bands at 75 k-points) on 16 vCPUs (Intel Xeon).", "Together these used 80 vCPU-minutes."]}}